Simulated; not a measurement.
{"formula": "Cu2Al2TeS3", "space_group": "C2", "property": "point defect", "of": {"defect": "Si on Al's site"}, "method": {"name": "r²SCAN supercell at one k-point, searched from several starting structures in PBEsol, corrected for its size, and set against HSE06's band edges", "program": "VASP 6.6.1, with our DFT code for the band edges and the permittivity, and pydefect 0.10.1 for the correction"}, "notes": ["Charges from +1 to −3 were calculated, in a supercell of 48 atoms whose images lie 10.2 Å apart. There, at one mean-value k-point, away from Γ, VASP relaxed 19 defect structures with PBEsol, and then, with r²SCAN, the best at each charge that the defect held. A relaxation stops, often at its first step in the second functional, once it is predicted to gain under 4 meV more in the first or 8 meV in the second, and that gain is counted. One that runs out of steps may have up to 50 meV left. The size correction (after Kumagai and Oba) uses a static permittivity of 8.5 to 9.1 by axis.", "Only the nearest neighbours are listed, so longer bonds may be left out.", "The remaining notes are on the crystal's structure and ground state.", "r²SCAN puts Cu's and Ag's filled d levels too high, so such a compound's gap is typically 0.6 to 1.1 eV too narrow, and can close."], "caution": "Some of these results are doubtful; see the notes after them.", "structure": {"cell": {"a": 12.073, "b": 5.477, "c": 5.485, "beta": 116.09}, "sites": [["Cu", "4c", 0.1373, 0, 0.8612], ["Al", "4c", 0.1321, 0.5441, 0.4006], ["Te", "2a", 0, 0.2658, 0], ["S", "2b", 0, 0.7727, 0.5], ["S", "4c", 0.25, 0.2785, 0.7402]], "relaxed_in": "r²SCAN", "starting_structure": "a calculated one from the Open Quantum Materials Database"}, "values": {"stable_charges": null, "transition_levels": null, "formation_energy_with_fermi_level_at_valence_band_top_eV": null, "formation_energy_with_fermi_level_in_mid_gap_eV": null}, "ground_state": {"method": "r²SCAN", "program": "our DFT code", "energy_above_hull_meV_per_atom": 46, "magnetic_order": "none"}, "notes_on_the_results": {"notes": ["The band edges are HSE06's, by our DFT code, 2.4 eV apart. Aligned by the mean electrostatic potential, HSE06's valence-band top lies 0.73 eV below r²SCAN's, and its conduction-band bottom 0.03 eV above r²SCAN's, whose gap is 1.63 eV with the supercell's settings. These values leave out spin–orbit coupling, which hardly changes the ground state's gap. Unless it is said below, a deep level stays put while those edges move, so its depth changes by that edge's shift.", "The defect's levels aren't settled, since at a charge of −3 the whole cell rearranged. Started from the same rearrangement, the perfect supercell gains nothing that matters in PBEsol, so the rearrangement is the defect's own, and reaches too far for this cell.", "The study goes on without counting those runs of the defect, so none of the numbers below is settled. As the Fermi level rises through the gap, the defect's charge goes from +1 to −1. (+1/−1) lies 1.85 eV above the valence-band top and 0.53 eV below the conduction-band bottom. It takes more than one electron at once, but there the charge 0 lies 0.02 eV higher, so near that a negative U isn't shown. A missing state could only deepen the donor level.", "At a charge of +1, it has 3 S at 2.20 Å and 1 Te at 2.50 Å, where Al had 3 S at 2.29 Å and 1 Te at 2.57 Å. At a charge of −1, it has 3 S at 2.45 to 2.51 Å, 1 Cu at 2.66 Å and 1 Te at 2.85 Å, where Al had 3 S at 2.29 Å and 1 Te at 2.57 Å, and lies 0.7 Å off the site.", "Formation energy, not settled: 1.05 eV with the Fermi level in mid-gap (−0.14 eV at the valence-band top and 1.18 eV at the conduction-band bottom), under the conditions of growth that favour the defect most, with chemical potentials, counted from the elements at 0 K, of −0.04 eV for Si and −1.22 eV for Al, in equilibrium with solid CuAlS₂ from the Materials Project, solid CuAlTe₂ from the Materials Project, solid Cu₄Si from our own calculations, solid CuAl₅S₈ from the Materials Project and solid Cu₃SiTe₄ from Alexandria. Where the energy is below zero, the defect would form until it had moved the Fermi level. These energies put the crystal 46 meV per atom above its competing phases of other formulas, so it is taken as level with them, which narrows the chemical potentials' range or fixes them.", "At a charge of −1 the defect can capture a hole from the valence-band top, which frees 1.83 eV. Its luminescence isn't settled, since its levels aren't, so these numbers are only for information. The atoms then move, by 4.4 amu^½ Å in mass-weighted distance, and give 0.47 eV to phonons, so the emission peaks at 1.36 eV. Of that relaxation, 0.06 eV is the correction for the cell's size, mostly for the ions' polarisation beyond it. The motion and its forces are only those within the cell. By the forces that set off that motion, the phonons' mean energy is 25 meV, and so the Huang–Rhys factor is 19. That makes the band 0.25 eV wide at half its height in the cold, and 0.38 eV at 300 K. The two states' parabolas cross 0.99 eV up, which is the classical barrier to capture without light. Any error in HSE06's gap passes into these energies. This capture is at the level (0/−1), 1.83 eV above the valence-band top and 0.55 eV below the conduction-band bottom. That isn't among the levels above, since the state at a charge of 0 misses being stable by 0.02 eV where it comes nearest. In that state, with one unpaired electron and 75% of the atoms' spin on one Si and three S, it has 3 S at 2.31 to 2.36 Å and 1 Te at 2.62 Å, where Al had 3 S at 2.29 Å and 1 Te at 2.57 Å, and lies 0.3 Å off the site.", "At a charge of −3 at least one starting structure didn't settle, or rearranged the whole cell, and is left out.", "These further numbers aren't settled. Another state at a charge of −3 isn't counted, since the whole cell rearranged. If it is counted, then by r²SCAN's own states, at +1, 0, −1, −2 and −3, the uncounted state at a charge of −3 misses being stable by 0.92 eV. At a charge of 0 the search for a trapped electron found one that is bound by 0.73 eV, but only 23% of it lies on its leading atom. The distortion that traps the electron costs 0.69 eV, so that its light would peak at 0.96 eV."], "on_the_method": {"known_error": "Twenty donors' levels were 0.15 eV from measured ones on average, but the seven deeper than 0.1 eV were 0.4 off and the worst 1.4; formation energies were 0.5 eV off for Schottky and Frenkel pairs, nearly all in halides, and a like calculation of neutral oxygen vacancies was 0.8 eV off."}}, "run_times": {"this_property": ["Our DFT code, r²SCAN single point (8 atoms, 60 k-points): 9 s on 4 vCPUs (AMD EPYC).", "Our DFT code, HSE06 single point with band energies (8 atoms, 60 k-points, bands at 4 k-points): 75 s on 16 vCPUs (AMD EPYC).", "Our DFT code, r²SCAN single point with band energies (8 atoms, 128 k-points, bands at 4 k-points): 7 s on 4 vCPUs (AMD EPYC).", "Our DFT code, r²SCAN DFPT Γ-point phonons, permittivity and Born charges with their ground state (8 atoms, 96 k-points, further k-points of its own for the field's response): 49 s on 16 vCPUs (AMD EPYC).", "pydefect, finite-size charge corrections, 27 runs: 2 to 3 s each on 4 vCPUs, summing to 55 s.", "Its runs, timed or not, include those on the perfect crystal, and any on an element, but not those behind its hull of competing phases."]}}